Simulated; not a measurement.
{"fragment": "(CH3)3CNH2", "formula": "C4H11N", "covered_by": "(CH3)3CN*, 5 in the cell, or 2.9 a nm²", "face": "Mo(110)", "about": "Part of a network of reactions for the thermal atomic layer deposition of Mo on itself. The slab was cut from the crystal at rev-vdW-DF2's lattice (a = 3.149 Å), and is 6.7 Å thick, with its lowest 50% of atoms held. In rev-vdW-DF2's tests of this slab with Cl, CO and an adatom, a finer k-mesh than the energies' moved an energy of adsorption by up to 0.03 eV (1.5%), a wider cell (where the site was the same) by 0.02 eV (0.8%), and more held layers by 0.02 eV (0.9%), where the percentages are of those energies' mean size. ", "method": "Plane-wave PAW DFT in our DFT code. rev-vdW-DF2 made the structures and vibrations, from starts that learned potentials proposed, and r²SCAN+rVV10, optB88-vdW and RPBE are single points on those structures. optB88-vdW is close kin to rev-vdW-DF2, so their agreement shows little. RPBE has no dispersion, so it binds large fragments too weakly, to the slab and to each other. A star marks what is adsorbed. Energies are electronic, with no zero-point energy unless they say so. PET-MAD ran with D3 dispersion. The slab is Mo100, with its lowest 50 atoms held, in a cell of 1.75 nm² by 25 Å, with a dipole correction. Its k-mesh is 2×2 shifted for structures and 3×3 for energies, which are extrapolated from a Gaussian smearing of 0.2 eV. Each energy had a search for lower electronic states. rev-vdW-DF2's also tested for a magnet, and the other methods have spin only where it found one. In a bond or a structure the slab's atoms are marked (s) and the layer's (l), and z is from the slab's highest atom under the layer alone. Atoms count as bonded within 1.22 times the sum of their covalent radii plus 0.1 Å, and hollows of different stacking aren't told apart. Wavenumbers are with the slab held still, so by the reduced mass the stretch of a bond to one of its atoms is too low, by up to about half where that atom is much the lighter. The layer is held still too, so the stretch of a heavy atom's bond to one of its light atoms can be several times too low. The layer's copies are spectators, and whatever the equation names is added to them. Every structure has that same count, which stay whole on the slab but are arranged anew, and its energy is taken against the layer alone, as its own search arranged it, which needn't be the lowest way. What is added can squeeze the spectators into the rest of a small cell, which can cost more than on a wide face at this coverage. Only a metal atom that is added, bare or in a complex, may bond to spectators, and not if one of its ligands is their like. Any other bond to one counts as another species, and so as another step. Whether such a layer would form, or last at a process's temperature, isn't tested here.", "the_layer_alone_in_rev-vdW-DF2": {"copies_by_their_bonds": {"N to 3 Mo": 5}}, "known_errors": ["Against 9 binding energies of H, O and small molecules on Ru, Rh and Ir, derived from measurements, the mean absolute error was 0.33 eV (29% of the mean size) in rev-vdW-DF2, 0.49 (43%) in r²SCAN+rVV10, 0.33 (29%) in optB88-vdW and 0.29 (25%) in RPBE. In rev-vdW-DF2, all of them were too strong. RPBE's error is mostly that of NH₃ and two alkanes, which it binds too weakly or not at all. In rev-vdW-DF2, 7 differences between them of over 0.2 eV (0.61 on average) were 25% off, and 100% had the right sign. So rev-vdW-DF2 missed our pass mark (0.2 eV and 25%, with differences under 50% off and 85% right in sign). Trends between faces are barely tested. No measured case had a halogen, a precursor or a large ligand, or was on Mo or a compound.", "That check is of clean faces. Among spectators only two values were checked, water's binding among O on Ru and CO's barrier to burning among O on Rh (with 0.44 of a layer, against the measured 0.5), and the mean absolute error was 0.18 eV (20% of the mean size) in rev-vdW-DF2, 0.33 (37%) in r²SCAN+rVV10, 0.18 (21%) in optB88-vdW and 0.27 (30%) in RPBE. These are too few for a pass.", "A lower arrangement may exist. A fragment that is no step's reactant has seldom had such a start.", "Of 161 random states and tops on covered faces, a search twice as long from another seed found one lower by over 0.1 eV for 29 (18%), by 1.12 eV at most, and only a higher one for 25. It found one for 1 of the 2 that had none.", "In 14 random cases with no spin in the narrower cells, VASP's r²SCAN+rVV10 gave the saddles' heights over their two ends within 0.008 eV of this program's on average (1.0% of their mean size), and 0.04 eV at worst."], "search": "The learned potential PET-MAD relaxed 73 starts, and then 32 changes to the lowest. Another learned potential relaxed the lowest again. DFT relaxed 4 of the proposed structures.", "reaction": "(CH3)3CNH2(g) → (CH3)3CNH2*", "its_energy_eV": {"covered": {"rev-vdW-DF2": -0.41, "r²SCAN+rVV10": -0.55, "optB88-vdW": -0.58, "RPBE": 1.4, "range": "1.98 eV, 269% of their mean size (0.17 eV without RPBE)", "signs": "differ, but only by RPBE's"}, "clean": {"rev-vdW-DF2": -1.34, "r²SCAN+rVV10": -1.49, "optB88-vdW": -1.4, "RPBE": -0.36}}, "rise_from_the_clean_face_eV": {"rev-vdW-DF2": 0.93, "r²SCAN+rVV10": 0.93, "optB88-vdW": 0.82, "RPBE": 1.76, "range": "0.94 eV, 85% of their mean size (0.11 eV without RPBE)", "signs": "agree"}, "in_rev-vdW-DF2": {"bonded": "N to 1 Mo", "bonded_on_the_clean_face": "N to 1 Mo", "bonds_to_the_slab_Å": {"N14–Mo(s)": [2.4]}, "own_bonds_Å": {"C1–C5": 1.54, "C5–C6": 1.53, "C5–C10": 1.52, "C5–N14": 1.5}, "bader_charge_e": -0.01, "bader_charges_e": {"C1": 0.01, "C5": 0.32, "C6": 0.01, "C10": 0.02, "N14": -1.02}, "work_function_eV": {"the_layer_alone": 3.5, "with_it": 3.23}, "wavenumbers_cm-1": "65 93 110 123 130 182 242 290 301 325 356 399 429 486 523 740 868 903 923 940 965 995 1041 1092 1187 1231 1298 1346 1352 1376 1416 1424 1429 1438 1453 1459 1532 2916 2936 2941 2979 2999 3003 3005 3035 3037 3259 3329", "to_the_nearest_spectators_Å": ["H12–H(l) 1.87", "H15–H(l) 1.96", "H16–H(l) 2.06"], "structure_Å": "C1 0.00 0.00 4.87; H2 0.14 0.52 5.84; H3 -1.02 -0.40 4.85; H4 0.71 -0.84 4.84; C5 0.25 0.98 3.72; C6 -0.81 2.07 3.72; H7 -0.72 2.73 2.84; H8 -0.74 2.69 4.63; H9 -1.82 1.63 3.68; C10 1.67 1.52 3.82; H11 2.39 0.69 3.92; H12 1.92 2.05 2.89; H13 1.79 2.19 4.68; N14 0.17 0.27 2.40; H15 -0.74 -0.21 2.32; H16 0.87 -0.49 2.40; Mo(s) 0.39 0.82 0.07; H(l) 3.52 3.01 2.74; H(l) -2.48 -0.76 3.02; H(l) 2.27 -1.85 3.06"}, "notes": ["Some of the clean face's values are from a cell of another width."], "run_times": ["a search for a fragment's layers with the learned potential PET-MAD (226 atoms): 4,236 s on 16 vCPUs (AMD EPYC).", "anneals by molecular dynamics, and relaxations with a learned potential, and not DFT (170 atoms): 142 s on one shared H100.", "relaxations with a learned potential, and not DFT, 2 runs (170 to 186 atoms): 2 to 4 s each on one shared H100.", "rev-vdW-DF2 relaxation of a slab in our DFT code, 8 runs (170 to 186 atoms): 277 to 1,337 s each on 16 vCPUs (AMD EPYC, Intel Xeon).", "a run of our DFT code that needed more memory, 2 runs (170 to 186 atoms): 297 to 422 s each on 16 vCPUs (AMD EPYC, Intel Xeon).", "rev-vdW-DF2 single point on a slab in our DFT code, with a search for lower electronic states, 2 runs (170 to 186 atoms): 303 to 382 s each on 32 vCPUs (AMD EPYC, Intel Xeon).", "a search for a fragment's poses with the learned potential PET-MAD (116 atoms): 726 s on 16 vCPUs (AMD EPYC).", "a search for a fragment's poses among spectators with the learned potential PET-MAD (186 atoms): 925 s on 16 vCPUs (AMD EPYC).", "r²SCAN+rVV10 single point on a slab in our DFT code, with a search for lower electronic states, 2 runs (170 to 186 atoms): 345 to 902 s each on 16 vCPUs (AMD EPYC, Intel Xeon).", "optB88-vdW single point on a slab in our DFT code, with a search for lower electronic states, 2 runs (170 to 186 atoms): 108 to 130 s each on 16 vCPUs (AMD EPYC).", "RPBE single point on a slab in our DFT code, with a search for lower electronic states, 2 runs (170 to 186 atoms): 95 to 135 s each on 16 vCPUs (AMD EPYC).", "rev-vdW-DF2 single point on a slab in our DFT code, with a search for lower electronic states (170 atoms): 82 s on 16 vCPUs (AMD EPYC).", "rev-vdW-DF2 force constants of an adsorbate by finite differences in our DFT code, 3 runs (186 atoms): 1,347 to 1,725 s each on 16 vCPUs (AMD EPYC)."]}